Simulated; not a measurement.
{"step": "Zr(CH3O)(MeCp)2* → Zr(MeCp)2* + CH3O*", "abbreviations": {"MeCp": "methylcyclopentadienyl, C6H7"}, "face": "ZrSi₂(021)", "about": "Part of a network of reactions for the thermal atomic layer deposition of ZrSi2 on itself. The slab was cut from the crystal at rev-vdW-DF2's lattice (a = 3.698, b = 14.789, c = 3.674 Å), and is 8.9 Å thick, with its lowest 56% of atoms held and Si outermost. In rev-vdW-DF2 it had the lowest surface energy, by only 2.8%, of 36 endings of 9 low-index faces that aren't polar, each in its smallest cell, at chemical potentials midway between those of the film's equilibria with its two neighbouring solids. In rev-vdW-DF2's tests of this slab with Cl, CO and an adatom, a finer k-mesh than the energies' moved an energy of adsorption by up to 0.02 eV (1.3%), a wider cell (where the site was the same) by 0.03 eV (2.3%), and more held layers by 0.10 eV (7.1%), where the percentages are of those energies' mean size. By rev-vdW-DF2's static energies this ending would take up more Si even at the film's Si-poor limit, so a lone fragment here binds to a face that would probably be partly covered.", "method": "Plane-wave PAW DFT in our DFT code. rev-vdW-DF2 made the structures and vibrations, from starts that learned potentials proposed, and r²SCAN+rVV10, optB88-vdW and RPBE are single points on those structures. optB88-vdW is close kin to rev-vdW-DF2, so their agreement shows little, and RPBE has no dispersion, so it binds large fragments too weakly. A star marks what is adsorbed. Each fragment is alone in its cell on a clean face, where a film that grows is crowded and rough. Energies are electronic, with no zero-point energy unless they say so. The slab is Zr30Si60, with its lowest 50 atoms held, in a cell of 1.53 nm² by 27.5 Å, with a dipole correction. Its k-mesh is 2×2 shifted for structures and 2×2 shifted for energies, which are extrapolated from a Gaussian smearing of 0.2 eV. Each energy had a search for lower electronic states. rev-vdW-DF2's also tested for a magnet, and the other methods have spin only where it found one. Wavenumbers are with the slab held still, so by the reduced mass the stretch of a bond to one of its atoms is too low, by up to about half where that atom is much the lighter. Reactants and products are each at their lowest found, and apart, from runs that aren't among those timed here. Atoms count as bonded within 1.22 times the sum of their covalent radii plus 0.1 Å, and hollows of different stacking aren't told apart.", "search": "The learned potential PET-MAD began 18 scans and 40 guesses with the bonds half made, and refined the lowest, which it also tried at 24 other places. Another learned potential climbed from 32 copies of the lowest tops. A second search began from a low pose of Zr(CH3O)(MeCp)2* that DFT had relaxed, and DFT also tried pulling that apart. DFT tried 2 of the lowest paths, and a lower one may exist. Moves between sites and conformers are taken to be faster than the step. One calculator jumped between all these structures, which is the likely cause of any warning on its trajectory's energy.", "known_errors": ["Against 15 barriers of small molecules on Ru, Rh, Ir and NiAl, derived from measurements (three are those of functionals that match molecular beams, one of them RPBE), the mean absolute error was 0.41 eV (46% of the mean size) in rev-vdW-DF2, 0.50 (55%) in r²SCAN+rVV10, 0.35 (39%) in optB88-vdW and 0.16 (18%) in RPBE. On average rev-vdW-DF2 put the 7 from the gas 0.56 eV (77%) too low, the 5 splittings on the surface 0.29 eV (31%) too low and the 3 recombinations 0.28 eV (22%) too high. In rev-vdW-DF2, 29 differences between them of over 0.2 eV (0.87 on average) were 58% off, and 86% had the right sign. So rev-vdW-DF2 missed our pass mark (0.2 eV and 25%, with differences under 50% off and 85% right in sign). RPBE met it. Trends between faces are barely tested. No measured case had a halogen, a precursor or a large ligand, or was on Mo or a silicide.", "In all 26 whole reactions that were checked against tabulated enthalpies (of metal halides, carbonyls and RuO₄), all four methods put the way from the gaseous precursor to the film too far uphill, by a mean 1.6 to 1.9 eV a molecule (47% to 57% of the mean size). Their spread doesn't show this error, and how it's shared among the steps is unknown.", "A random 162 steps were searched again on PET-MAD alone, about three times as hard and from another seed. In rev-vdW-DF2 its top was over 0.1 eV lower (about 14% of a typical barrier) in 24, and that much higher in 11. Only 10 of the lower ones were converged saddles that lead to the products, and those were at most 0.5 eV lower.", "As a test of the program alone, VASP made r²SCAN+rVV10 single points on the same structures for 1099 steps of smaller fragments without spin. Its barriers differed from our DFT code's by a mean 0.004 eV (0.6% of their mean size), and by at most 0.03."], "outcome": "On the lowest proposed path DFT found no saddle, and its start relaxed straight to the products. The top is no stationary point: DFT relaxed it with its reacting coordinates held where PET-MAD's path was highest, and with springs on any other bond within the adsorbate that was about to part.", "top_above_the_reactants_eV": {"r²SCAN+rVV10": 0.95, "optB88-vdW": 0.9, "RPBE": 1.05}, "reaction_energy_eV": {"rev-vdW-DF2": -0.6, "r²SCAN+rVV10": -0.65, "optB88-vdW": -0.52, "RPBE": -0.56, "range": "0.13 eV, 22% of their mean size (0.13 eV without RPBE)", "signs": "agree"}, "rates": {"about": "By transition-state theory, at kT/h over the highest in free energy of the top and the two sides, with no tunnelling, diffusion or count of equivalent paths. Where two fragments meet, a constant is per site, and is to be multiplied by both coverages. The adsorbate's atoms vibrate harmonically on a rigid slab, with imaginary modes and those under 50 cm⁻¹ raised to that, which understates the entropy of what is loosely bound.", "°C": [200, 300, 400], "forward": {"rev-vdW-DF2_zero_point_change_to_the_top_eV": -0.04, "rev-vdW-DF2_prefactor_over_the_top_at_300_°C_per_s": "2.6e+12", "log10_rate_constant_per_s": {"rev-vdW-DF2": [3.4, 5.0, 6.1], "r²SCAN+rVV10": [2.7, 4.4, 5.6], "optB88-vdW": [3.2, 4.8, 6.0], "RPBE": [1.6, 3.5, 4.9], "range": [1.8, 1.5, 1.2], "range_without_RPBE": [0.7, 0.6, 0.5]}}, "backward": {"rev-vdW-DF2_zero_point_change_to_the_top_eV": -0.01, "rev-vdW-DF2_prefactor_over_the_top_at_300_°C_per_s": "3.8e+11", "log10_rate_constant_per_s": {"rev-vdW-DF2": [-4.1, -1.4, 0.5], "r²SCAN+rVV10": [-5.3, -2.4, -0.3], "optB88-vdW": [-3.5, -0.8, 1.0], "RPBE": [-5.5, -2.5, -0.4], "range": [2.0, 1.7, 1.4], "range_without_RPBE": [1.8, 1.6, 1.3]}}}, "in_rev-vdW-DF2": {"apart": {"Zr(CH3O)(MeCp)2*": "Zr to 2 Si and 1 Zr; O to 1 Si", "Zr(MeCp)2*": "Zr to 2 Si and 2 Zr", "CH3O*": "O to 1 Si and 1 Zr"}, "along_the_path": {"top": {"eV_against_the_top_on_the_structures_mesh": 0.0, "parting_Zr1–O32_Å": 2.5, "bonded": "Zr to 1 Si and 1 Zr; O to 1 Si and 1 Zr"}, "after": {"eV_against_the_top_on_the_structures_mesh": -0.22, "parting_Zr1–O32_Å": 3.81, "bonded": "Zr to 1 Si; O to 1 Si and 1 Zr"}}, "at_the_top": {"bonds_to_the_slab_Å": {"Zr1–Si(s)": [2.71], "Zr1–Zr(s)": [3.52], "O32–Si(s)": [1.96], "O32–Zr(s)": [2.43]}, "own_bonds_Å": {"Zr1–C6": 2.68, "C2–C6": 1.5, "Zr1–C7": 2.54, "C6–C7": 1.42, "Zr1–C9": 2.5, "C7–C9": 1.43, "Zr1–C11": 2.55, "C9–C11": 1.41, "Zr1–C13": 2.66, "C6–C13": 1.42, "C11–C13": 1.42, "Zr1–C19": 2.56, "C15–C19": 1.5, "Zr1–C20": 2.54, "C19–C20": 1.42, "Zr1–C22": 2.5, "C20–C22": 1.42, "Zr1–C24": 2.54, "C22–C24": 1.42, "Zr1–C26": 2.56, "C19–C26": 1.43, "C24–C26": 1.41, "Zr1–O32": 2.5, "C28–O32": 1.46}, "bader_charge_e": -0.08, "bader_charges_e": {"Zr1": 1.75, "C2": 0.03, "C6": -0.11, "C7": -0.18, "C9": -0.15, "C11": -0.15, "C13": -0.16, "C15": 0.04, "C19": -0.12, "C20": -0.12, "C22": -0.17, "C24": -0.13, "C26": -0.17, "C28": 0.39, "O32": -1.29}, "work_function_eV": {"clean": 4.93, "with_it": 3.58}, "d_band_centre_of_the_bonded_atoms_when_clean_eV": 1.31, "largest_move_of_a_slab_atom_Å": 0.21, "wavenumbers_cm-1": "42 44 57 73 77 95 105 111 113 125 139 160 173 174 192 197 213 239 261 277 294 308 309 325 329 337 346 584 587 589 594 623 628 771 778 795 805 826 836 837 876 883 888 918 928 931 962 968 980 1006 1011 1025 1040 1045 1057 1075 1111 1139 1204 1223 1224 1241 1338 1350 1363 1366 1379 1389 1392 1397 1402 1410 1424 1426 1437 1442 1448 1473 1481 2884 2929 2931 2968 2978 2983 2983 3001 3007 3013 3095 3110 3116 3127 3133 3143 3172", "structure_Å": "Zr1 0.00 0.00 2.25; C2 3.02 -2.00 3.40; H3 2.51 -2.75 4.01; H4 4.04 -1.88 3.81; H5 3.15 -2.39 2.38; C6 2.31 -0.68 3.42; C7 1.35 -0.27 4.38; H8 0.95 -0.90 5.18; C9 1.09 1.12 4.20; H10 0.48 1.75 4.83; C11 1.84 1.56 3.08; H12 1.90 2.58 2.70; C13 2.59 0.45 2.62; H14 3.36 0.51 1.84; C15 -1.80 2.89 3.50; H16 -2.80 3.31 3.66; H17 -1.36 3.43 2.64; H18 -1.19 3.11 4.39; C19 -1.88 1.42 3.24; C20 -1.62 0.37 4.17; H21 -1.26 0.51 5.19; C22 -1.94 -0.87 3.57; H23 -1.85 -1.85 4.04; C24 -2.47 -0.60 2.28; H25 -2.83 -1.34 1.57; C26 -2.43 0.79 2.08; H27 -2.92 1.35 1.28; C28 0.22 -3.05 1.85; H29 -0.56 -3.79 2.10; H30 1.09 -3.56 1.41; H31 0.52 -2.53 2.77; O32 -0.34 -2.08 0.91; Zr(s) 0.60 -1.02 -1.06; Si(s) 0.38 1.60 0.10; Si(s) -1.25 -3.03 -0.53"}}, "notes": ["Whatever has over nine atoms other than H is in a wider cell than the rest. Each energy is taken against its own cell's clean slab.", "Another path has a saddle in rev-vdW-DF2, at +0.16 eV from this top."], "run_times": ["a search for a fragment's poses with the learned potential PET-MAD (122 atoms): 1,355 s on 16 vCPUs (Intel Xeon).", "a search for a step's saddles with the learned potential PET-MAD, 2 runs (122 atoms): 1,184 to 1,483 s each on 16 vCPUs (Intel Xeon).", "rev-vdW-DF2 search for a saddle and its ends in our DFT code, with the learned potential PET-MAD choosing the steps, 4 runs (122 atoms): 221 to 5,575 s each on 16 vCPUs (AMD EPYC, Intel Xeon).", "rev-vdW-DF2 relaxation of a slab in our DFT code (90 atoms): 52 s on 16 vCPUs (AMD EPYC).", "rev-vdW-DF2 single point on a slab in our DFT code, with a search for lower electronic states, 3 runs (90 to 122 atoms): 38 to 434 s each on 16 vCPUs (AMD EPYC, Intel Xeon).", "r²SCAN+rVV10 single point on a slab in our DFT code, with a search for lower electronic states, 2 runs (90 to 122 atoms): 122 to 129 s each on 16 vCPUs (AMD EPYC).", "optB88-vdW single point on a slab in our DFT code, with a search for lower electronic states, 2 runs (90 to 122 atoms): 36 to 42 s each on 16 vCPUs (AMD EPYC, Intel Xeon).", "RPBE single point on a slab in our DFT code, with a search for lower electronic states, 2 runs (90 to 122 atoms): 39 to 95 s each on 16 vCPUs (AMD EPYC, Intel Xeon).", "searches for saddles and their ends with a learned potential, and not DFT (122 atoms): 38 s on one shared H100.", "rev-vdW-DF2 force constants of an adsorbate by finite differences in our DFT code, 6 runs (122 atoms): 631 to 1,632 s each on 16 vCPUs (AMD EPYC, Intel Xeon)."]}